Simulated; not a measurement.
{"material": "amorphous SiO₂/largely crystalline HfO₂ with an oxide layer of Ag", "family": "dipole layers between amorphous silica and largely crystalline hafnia", "design": {"dopant": "Ag", "codopant": null, "share": 50}, "added_cations_1e14_per_cm2": {"Ag": 7.26}, "method": "Learned potentials made this structure. NEP89 quenched the two films, and PET-MAD relaxed them, and then, with every mass set to 25 u, melted the middle of the stack at 5000 K, held it at 3200 K for 4.5 ps, cooled it to 1400 K in 9 ps and then to 100 K, and relaxed it. r²SCAN at 500 eV (PAW, Γ point, dipole correction) then relaxed it for up to 12 steps, towards 0.12 eV/Å. Atoms tagged 0 stayed where the potentials put them, and those tagged 2 moved as one body. The undoped stacks' and crystalline oxides' values were calculated beforehand in the DFT code, with the same PAW files. A threshold shift is the vacuum step of a blank, which is the same stack with a layer of HfO₂, less this stack's.", "check_against_measurements": "This method missed its check: for six elements, differences between mean shifts were 0.32 V off, where 0.25 was allowed and predicting no change gives 0.44. That supports a large change's direction, and not its size. The other quantities are unchecked. No measured shift was compared for Ag.", "limits": "There is no silicon channel, gate metal or fixed charge, and the layer was put at the interface by hand. The potentials have no explicit long-range electrostatics. PET-MAD's energies favour large dipoles more than r²SCAN's do, so it probably exaggerates differences between layers. The slab's free faces can set its gap. The melt's height is fixed by an assumed volume for each oxide, which the added thickness mostly repeats.", "note": "This is one small glass. Its step scatters from glass to glass by 0.6 to 1.2 V, depending on the layer, so only the mean of many is a prediction. A state's shares are as the DFT code divides it among the atoms, and another division would give other shares.", "zero_of_the_shifts": "The blank only adds HfO₂ to HfO₂, which should shift nothing, yet its vacuum step lies 0.26 ± 0.05 V from that of the stack with no layer, for an unknown cause. So the zero of these shifts is unsure by about that much, and those from the blank were mostly more negative than the measured ones.", "threshold_shift_of_all_cells_V": {"mean": -0.943, "standard_error": 0.082, "cells": 121, "mean_from_the_stack_with_no_layer": -0.669}, "r2SCAN": {"vacuum_step_hafnia_less_silica_eV": -1.408, "slab_gap_eV": 1.806, "highest_filled_state_shares": {"Si": 0.01, "O": 0.4, "Hf": 0.01, "Ag": 0.58}, "lowest_empty_state_shares": {"Si": 0.01, "O": 0.36, "Hf": 0.05, "Ag": 0.58}, "threshold_shift_V": 0.015, "largest_force_left_eV_per_angstrom": 1.223, "dopants": {"Ag": {"effective_coordination_number": 2.24, "oxygen_bond_angstrom": 2.23, "share_of_its_oxygens_on_Si": 0.23, "share_of_its_oxygens_on_Hf": 0.77}}, "Si_O_Si_bridges": 48, "oxygens_on_one_Si": 1, "O_O_bonds": 0}, "structure_from_the_learned_potentials": {"cell_angstrom": [10.5, 10.5, 29.0], "elements": "Si O O O O O O O O O Si Si O Si O O O O O Si O O Si Si Si O O Si O O O O O Si Si Si Si O O O Si O Si O O Si O Si O O O O O O O Si Si O O Si O Si Si O O Si O O O O O Si Hf Hf O Hf Hf O O O Hf O Hf O O O O O O O O O O O Hf Hf O O O O O O O O O O O Hf O O O Hf O Hf Hf O Hf O O Hf O Hf Hf O O Hf O O Hf O O Hf Hf O Hf O O O Hf O Hf O O Hf Ag Ag Ag O O Ag O Ag Ag Ag Ag O", "tags": "010010000000111110100001100110100011110101010110101010110010011000011110111212122212222222211122112221121221121212111212122211122111212111121221111111111111", "positions_angstrom": [[1.001, 0.464, 6.46], [0.794, 9.198, 10.135], [0.733, 9.462, 5.834], [10.414, 1.648, 6.119], [4.091, 0.436, 12.476], [9.079, 9.995, 8.798], [3.467, 5.588, 7.672], [7.79, 6.24, 5.472], [2.524, 7.428, 5.847], [0.857, 7.606, 7.785], [3.625, 1.691, 6.924], [9.263, 5.832, 6.055], [0.326, 1.739, 13.91], [4.138, 9.482, 11.71], [3.3, 8.71, 15.98], [7.532, 4.001, 12.381], [7.278, 6.586, 11.863], [1.061, 4.887, 8.022], [0.565, 7.584, 12.253], [0.24, 6.236, 8.415], [2.949, 3.075, 7.411], [9.174, 3.035, 8.152], [0.988, 7.881, 6.183], [8.12, 5.236, 11.527], [2.306, 3.692, 11.428], [4.939, 6.402, 5.524], [7.831, 2.153, 6.094], [0.077, 1.38, 12.159], [0.285, 6.331, 10.003], [4.55, 7.909, 7.604], [4.838, 1.809, 10.33], [6.599, 3.22, 8.152], [0.977, 0.293, 8.066], [2.572, 4.368, 8.285], [7.621, 2.43, 11.953], [0.05, 10.442, 9.374], [0.482, 6.114, 11.592], [7.422, 8.988, 10.652], [10.41, 6.859, 5.462], [2.734, 8.779, 11.954], [3.802, 6.824, 6.639], [7.69, 2.331, 10.339], [9.294, 2.764, 6.528], [8.064, 4.815, 9.936], [5.089, 1.95, 6.256], [6.45, 7.795, 11.188], [2.713, 3.971, 9.862], [7.906, 3.385, 9.129], [1.176, 2.604, 11.753], [3.947, 0.714, 8.157], [5.322, 8.449, 12.198], [9.305, 6.053, 7.679], [10.33, 1.078, 10.478], [6.349, 5.993, 7.634], [1.757, 5.154, 11.957], [4.689, 1.878, 11.938], [7.565, 9.588, 9.128], [6.233, 4.165, 5.697], [0.636, 10.31, 12.496], [6.339, 5.727, 6.027], [6.504, 0.295, 8.902], [4.972, 0.535, 9.349], [1.137, 9.001, 11.703], [2.498, 0.951, 6.012], [7.126, 8.416, 8.109], [6.422, 2.822, 6.565], [9.533, 4.225, 5.803], [9.624, 5.406, 12.082], [5.666, 7.146, 9.921], [3.674, 3.132, 12.216], [4.455, 9.73, 10.154], [5.906, 7.376, 8.339], [1.665, 5.188, 19.111], [8.785, 3.349, 19.426], [7.073, 8.854, 14.552], [8.807, 7.064, 23.109], [5.536, 8.319, 19.391], [1.803, 8.318, 21.524], [2.441, 6.986, 18.275], [1.806, 0.343, 21.719], [3.556, 9.73, 22.008], [5.305, 8.318, 21.526], [6.695, 5.59, 18.184], [0.059, 5.914, 23.532], [3.555, 3.107, 23.48], [8.806, 5.591, 21.723], [0.056, 8.354, 23.481], [5.304, 3.068, 21.523], [7.052, 3.106, 23.479], [7.055, 8.356, 23.484], [3.557, 0.667, 23.533], [5.117, 6.779, 18.251], [3.475, 4.303, 19.717], [8.829, 8.853, 17.838], [3.556, 4.479, 22.008], [0.056, 9.729, 22.011], [5.649, 9.38, 17.592], [8.713, 4.875, 18.108], [0.056, 3.106, 23.477], [7.055, 0.667, 23.538], [1.806, 3.069, 21.523], [7.196, 9.603, 19.881], [4.3, 1.343, 18.67], [3.556, 5.916, 23.535], [6.918, 4.343, 19.894], [8.805, 8.318, 21.526], [5.308, 0.343, 21.719], [3.803, 10.414, 17.33], [3.835, 1.208, 15.873], [5.305, 5.593, 21.72], [0.076, 4.251, 19.932], [7.055, 9.729, 22.013], [7.144, 1.917, 19.181], [1.807, 7.063, 23.106], [5.2, 2.925, 19.304], [7.635, 6.696, 16.569], [7.276, 8.849, 16.406], [8.805, 0.342, 21.724], [1.005, 4.835, 17.296], [5.306, 1.814, 23.107], [7.821, 0.38, 16.637], [8.806, 1.814, 23.108], [5.305, 7.064, 23.109], [7.054, 5.917, 23.533], [9.16, 4.338, 15.275], [2.448, 6.943, 16.249], [3.585, 5.534, 15.485], [0.056, 0.666, 23.534], [1.807, 1.816, 23.106], [7.252, 7.023, 19.561], [10.415, 9.5, 19.898], [8.273, 0.367, 18.575], [7.054, 4.48, 22.008], [1.915, 9.973, 17.923], [0.057, 4.48, 22.007], [0.544, 6.956, 15.727], [5.712, 3.88, 17.58], [0.291, 6.9, 19.427], [9.069, 7.879, 19.56], [1.808, 5.594, 21.716], [1.718, 8.601, 19.344], [3.552, 8.357, 23.478], [8.805, 3.068, 21.524], [9.663, 5.705, 16.463], [9.205, 1.078, 15.14], [0.868, 3.528, 15.256], [5.686, 6.08, 15.417], [6.191, 1.909, 12.561], [8.912, 1.648, 12.503], [0.749, 1.221, 17.13], [9.697, 1.755, 18.629], [7.292, 3.388, 15.932], [2.141, 1.162, 14.699], [3.761, 3.402, 15.738], [4.954, 8.724, 14.656], [3.664, 9.164, 19.775]]}, "structure_after_r2SCAN": {"cell_angstrom": [10.5, 10.5, 29.0], "elements": "Si O O O O O O O O O Si Si O Si O O O O O Si O O Si Si Si O O Si O O O O O Si Si Si Si O O O Si O Si O O Si O Si O O O O O O O Si Si O O Si O Si Si O O Si O O O O O Si Hf Hf O Hf Hf O O O Hf O Hf O O O O O O O O O O O Hf Hf O O O O O O O O O O O Hf O O O Hf O Hf Hf O Hf O O Hf O Hf Hf O O Hf O O Hf O O Hf Hf O Hf O O O Hf O Hf O O Hf Ag Ag Ag O O Ag O Ag Ag Ag Ag O", "tags": "010010000000111110100001100110100011110101010110101010110010011000011110111212122212222222211122112221121221121212111212122211122111212111121221111111111111", "positions_angstrom": [[1.001, 0.464, 6.46], [0.806, 9.228, 10.167], [0.733, 9.462, 5.834], [10.414, 1.648, 6.119], [4.183, 0.457, 12.485], [9.079, 9.995, 8.798], [3.467, 5.588, 7.672], [7.79, 6.24, 5.472], [2.524, 7.428, 5.847], [0.857, 7.606, 7.785], [3.625, 1.691, 6.924], [9.263, 5.832, 6.055], [0.524, 2.113, 13.72], [4.17, 9.483, 11.73], [3.688, 10.01, 16.269], [7.529, 4.044, 12.378], [7.328, 6.625, 11.871], [1.061, 4.887, 8.022], [0.592, 7.599, 12.249], [0.24, 6.236, 8.415], [2.949, 3.075, 7.411], [9.174, 3.035, 8.152], [0.988, 7.881, 6.183], [8.139, 5.256, 11.51], [2.422, 3.716, 11.369], [4.939, 6.402, 5.524], [7.831, 2.153, 6.094], [0.17, 1.454, 12.127], [0.316, 6.352, 9.999], [4.55, 7.909, 7.604], [4.844, 1.808, 10.319], [6.599, 3.22, 8.152], [0.977, 0.293, 8.066], [2.572, 4.368, 8.285], [7.67, 2.471, 11.952], [0.052, 10.45, 9.379], [0.498, 6.139, 11.577], [7.429, 9.006, 10.652], [10.41, 6.859, 5.462], [2.741, 8.85, 12.003], [3.802, 6.824, 6.639], [7.696, 2.34, 10.341], [9.294, 2.764, 6.528], [8.071, 4.822, 9.927], [5.089, 1.95, 6.256], [6.465, 7.818, 11.198], [2.866, 4.101, 9.855], [7.906, 3.385, 9.129], [1.335, 2.562, 11.487], [3.947, 0.714, 8.157], [5.36, 8.464, 12.239], [9.305, 6.053, 7.679], [10.291, 1.061, 10.491], [6.349, 5.993, 7.634], [1.76, 5.135, 11.983], [4.755, 1.908, 11.924], [7.565, 9.588, 9.128], [6.233, 4.165, 5.697], [0.641, 10.361, 12.541], [6.339, 5.727, 6.027], [6.504, 0.295, 8.902], [4.97, 0.523, 9.349], [1.139, 9.058, 11.744], [2.498, 0.951, 6.012], [7.126, 8.416, 8.109], [6.422, 2.822, 6.565], [9.533, 4.225, 5.803], [9.658, 5.389, 12.05], [5.69, 7.158, 9.93], [3.771, 3.188, 12.205], [4.447, 9.732, 10.173], [5.906, 7.376, 8.339], [2.04, 6.52, 19.246], [9.121, 4.485, 19.413], [7.185, 9.334, 14.622], [9.193, 8.387, 23.117], [5.959, 9.69, 19.37], [2.189, 9.641, 21.532], [3.01, 8.261, 18.539], [2.192, 1.666, 21.727], [3.942, 11.053, 22.016], [5.691, 9.641, 21.534], [7.321, 6.919, 18.139], [0.445, 7.237, 23.54], [3.942, 4.43, 23.487], [9.192, 6.914, 21.731], [0.442, 9.677, 23.489], [5.69, 4.39, 21.531], [7.438, 4.429, 23.487], [7.441, 9.679, 23.492], [3.943, 1.99, 23.541], [5.941, 8.459, 17.663], [3.89, 5.727, 19.806], [8.994, 10.334, 17.81], [3.942, 5.802, 22.016], [0.442, 11.052, 22.019], [6.069, 11.071, 17.784], [9.11, 5.79, 17.887], [0.442, 4.428, 23.485], [7.441, 1.99, 23.546], [2.192, 4.392, 21.531], [7.512, 10.929, 19.894], [4.495, 2.912, 18.583], [3.942, 7.239, 23.543], [7.398, 5.698, 19.893], [9.191, 9.641, 21.534], [5.694, 1.665, 21.727], [4.116, 11.89, 17.387], [4.051, 2.511, 15.769], [5.691, 6.916, 21.728], [0.39, 5.549, 19.916], [7.441, 11.052, 22.021], [7.296, 3.275, 19.216], [2.193, 8.386, 23.114], [5.524, 4.405, 19.253], [8.448, 7.968, 16.758], [7.44, 9.817, 16.437], [9.191, 1.665, 21.732], [1.575, 6.224, 17.404], [5.692, 3.137, 23.114], [7.794, 1.468, 16.215], [9.192, 3.137, 23.116], [5.691, 8.387, 23.117], [7.44, 7.24, 23.541], [9.844, 5.7, 15.109], [2.934, 8.16, 16.446], [3.958, 6.765, 15.57], [0.442, 1.989, 23.541], [2.193, 3.138, 23.114], [7.637, 8.347, 19.63], [10.844, 10.784, 19.928], [7.994, 1.684, 18.24], [7.44, 5.802, 22.016], [2.264, 11.368, 18.038], [0.443, 5.802, 22.015], [1.11, 8.24, 15.773], [6.116, 5.389, 17.589], [0.575, 8.268, 19.231], [9.426, 9.356, 19.501], [2.194, 6.916, 21.724], [2.131, 9.93, 19.371], [3.938, 9.68, 23.486], [9.191, 4.391, 21.532], [10.294, 6.927, 16.482], [9.409, 1.842, 15.015], [1.023, 4.474, 14.417], [6.049, 7.33, 15.05], [6.25, 1.911, 12.547], [8.983, 1.735, 12.502], [0.782, 2.24, 17.059], [9.64, 2.826, 18.451], [7.91, 4.69, 15.785], [2.326, 2.102, 14.72], [3.848, 4.651, 15.648], [5.068, 10.057, 14.658], [4.088, 10.507, 19.772]]}, "run_times": ["melt and quench of 2 cells with the learned potential PET-MAD, 64 runs (156 atoms): 2,082 to 5,046 s each on 4 vCPUs (AMD EPYC, Intel Xeon).", "r²SCAN relaxation, 124 runs (156 atoms): 103 to 966 s each on 16 vCPUs (AMD EPYC, Intel Xeon).", "HSE06 single point, 4 runs (156 atoms): 426 to 676 s each on 16 vCPUs (AMD EPYC, Intel Xeon)."]}